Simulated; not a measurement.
{"formula": "Rb2PbCl6", "space_group": "Fm-3m", "property": "Seebeck coefficient against doping and temperature", "of": {"carriers": "electrons"}, "method": {"name": "Boltzmann equation at a constant relaxation time, on HSE06's bands with spin–orbit coupling, as our own script fitted them to its levels and r²SCAN's", "program": "The DFT code and BoltzTraP2 26.3.1", "known_error": "In our only tests with gaps over 1 eV in r²SCAN, on three oxides and TiCoSb, whose gaps reach 2.2 eV, it fell short of all 14 measured coefficients, typically by a third."}, "notes": ["BoltzTraP2 interpolated the bands from 54 k-points that symmetry leaves distinct, and misses further points near the edges by about 4 meV.", "Each mass is that of one parabolic band with as many electrons and the same conductivity or Seebeck coefficient.", "While one sign of carrier conducts, the coefficient depends on how the relaxation time changes with energy, and not on its length. The second set of values has scattering in proportion to the density of states, which in doped crystals missed measurements by more, nearly always falling short, and sometimes had the wrong sign.", "The highest power factor is sought among the dopings of 10¹⁷ to 10²¹ per cm³ that give the coefficient the carriers' own sign, and leave the Fermi level within 0.5 eV of the gap.", "Doping only moves the Fermi level in the static crystal's bands, which is crude at 10²¹ per cm³. Phonon drag and polarons are left out, and whether the crystal can be so doped or so heated isn't calculated.", "The remaining notes are on the crystal's structure and ground state.", "The gap of a halide in r²SCAN+rVV10 is typically 25 to 35% too narrow, by our tests."], "caution": "Some of these results are doubtful; see the notes after them.", "structure": {"cell": {"a": 10.131}, "sites": [["Rb", "8c", 0.25, 0.25, 0.25], ["Pb", "4a", 0, 0, 0], ["Cl", "24e", 0.2499, 0, 0]], "relaxed_in": "r²SCAN+rVV10", "starting_structure": "a measured one from the Crystallography Open Database"}, "values": {"net_doping_per_cm3": [1e+18, 1e+19, 1e+20, 1e+21], "seebeck_coefficient_microvolt_per_K": {"300 K": [-378, -190, -58, null], "600 K": [-470, -275, -109, null], "900 K": [-525, -329, -150, null]}, "seebeck_coefficient_with_scattering_by_density_of_states_microvolt_per_K": {"300 K": [-326, -146, -31, null], "600 K": [-415, -223, -65, null], "900 K": [-467, -271, -97, null]}, "conductivity_over_relaxation_time_1e18_per_ohm_m_s": {"300 K": [0.066, 0.65, 5.8, null], "600 K": [0.062, 0.61, 5.6, null], "900 K": [0.058, 0.57, 5.3, null]}, "fermi_level_above_the_conduction_band_bottom_eV": {"300 K": [-0.05, 0.02, 0.18, null], "600 K": [-0.15, -0.03, 0.16, null], "900 K": [-0.28, -0.1, 0.13, null]}, "conductivity_mass_in_electron_masses": {"300 K": [0.42, 0.43, 0.48, null], "600 K": [0.45, 0.46, 0.5, null], "900 K": [0.49, 0.49, 0.53, null]}, "seebeck_mass_in_electron_masses": {"300 K": [0.41, 0.41, 0.42, null], "600 K": [0.42, 0.42, 0.43, null], "900 K": [0.43, 0.43, 0.44, null]}, "highest_power_factor_over_relaxation_time_1e10_W_per_m_K2_s": {"300 K": 2.6, "600 K": 6.9, "900 K": 12}, "doping_at_that_power_factor_per_cm3": {"300 K": 2e+19, "600 K": 6e+19, "900 K": 1e+20}, "seebeck_coefficient_at_that_power_factor_microvolt_per_K": {"300 K": -134, "600 K": -137, "900 K": -143}, "gap_of_these_bands_eV": 2.29}, "ground_state": {"method": "r²SCAN+rVV10", "program": "dft", "energy_above_hull_meV_per_atom": 0, "magnetic_order": "none"}, "notes_on_the_results": {"notes": ["The bands are r²SCAN's, corrected by a fit to HSE06's own levels at 57 k-points. Near the edges the fit misses a point that is left out of it by about 11 meV, on average.", "The bands have a gap of 2.29 eV, against a gap of 1.48 eV in r²SCAN with spin–orbit coupling.", "Within 0.3 eV of their bottom, the conduction bands have minima at Γ (one valley). Near the valence band's top the fit misses one of HSE06's own levels by 91 meV.", "A null Seebeck coefficient at one doping is where the Fermi level would lie over 0.5 eV beyond the gap, which wasn't calculated."]}, "run_times": {"this_property": ["r²SCAN single point, 2 runs (9 atoms): 3 s (4×4×4 k-mesh) and 4 s (6×6×6 k-mesh) on 4 vCPUs (AMD EPYC).", "r²SCAN single point with band energies, 2 runs (9 atoms, 4×4×4 k-mesh): 4 s (bands at 20 k-points) and 7 s (bands at 2 k-points) on 4 vCPUs (AMD EPYC).", "r²SCAN+SOC single point with band energies, 2 runs (9 atoms, 4×4×4 k-mesh): 10 s (bands at 16 k-points) and 14 s (bands at 60 k-points) on 16 vCPUs (AMD EPYC).", "r²SCAN+SOC single point with band energies, 3 runs (9 atoms, 4×4×4 k-mesh): from 10 s (bands at 2 k-points) to 16 s (bands at 7 k-points) on 4 vCPUs (AMD EPYC), summing to 39 s.", "Gaussian-process model of a hybrid's correction to the bands, 4 runs: 1 to 2 s each on 4 vCPUs (AMD EPYC), summing to 7 s.", "HSE06+SOC single point with band energies, 3 runs (9 atoms, 16 k-points, light settings): from 38 s (bands at 6 k-points) to 1.8 min (bands at 28 k-points) on 16 vCPUs, summing to 3.7 min.", "BoltzTraP2, band interpolation and Boltzmann transport (9 atoms, 12 bands, 54 irreducible k-points): 7 s on 4 vCPUs (AMD EPYC).", "BoltzTraP2, band interpolation and search for valleys (9 atoms, 12 bands, 54 irreducible k-points): 3 s on 4 vCPUs (AMD EPYC).", "Together these used 71 vCPU-minutes."]}}